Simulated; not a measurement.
{"formula": "KScGe2O6", "space_group": "C2/c", "property": "electric field gradients and quadrupole couplings", "method": {"name": "r²SCAN", "program": "dft", "known_error": "In our tests on 74 crystals, 83 quadrupole couplings of various elements lay typically 10% from the measured ones, and within 25% four times in five, though small ones can be far off."}, "notes": ["The gradients are for atoms at rest. Vzz is the tensor's principal value of largest size. A coupling is the size of eQVzz/h, for the isotope's tabulated quadrupole moment Q (Stone, IAEA, INDC(NDS)-0833, 2021). A site's number counts its element's sites in the structure's order.", "The remaining notes are on the crystal's structure and ground state.", "The gap in r²SCAN is typically 20 to 30% too narrow, by our tests."], "structure": {"cell": {"a": 10.275, "b": 9.45, "c": 5.618, "beta": 104.86}, "sites": [["K", "4e", 0, 0.1889, 0.25], ["Sc", "4e", 0, 0.6013, 0.25], ["Ge", "8f", 0.2163, 0.09, 0.7959], ["O", "8f", 0.1087, 0.4309, 0.1236], ["O", "8f", 0.1464, 0.2559, 0.728], ["O", "8f", 0.1492, 0.0128, 0.0259]], "relaxed_in": "r²SCAN", "starting_structure": "a calculated one from the Open Quantum Materials Database"}, "values": {"sites": {"K": {"Vzz_1e21_V_per_m2": 1.97, "asymmetry": 0.65, "isotope": "39K", "quadrupole_coupling_size_MHz": 2.87, "highest_NQR_line_MHz": 1.53}, "Sc": {"Vzz_1e21_V_per_m2": 1.86, "asymmetry": 0.65, "Vzz_axis": "at 64° to its shortest bond (to O)", "isotope": "45Sc", "quadrupole_coupling_size_MHz": 9.91, "highest_NQR_line_MHz": 2.03}, "Ge": {"Vzz_1e21_V_per_m2": -8.25, "asymmetry": 0.28, "isotope": "73Ge", "quadrupole_coupling_size_MHz": 39.1, "highest_NQR_line_MHz": 6.48}, "O1": {"Vzz_1e21_V_per_m2": 9.19, "asymmetry": 0.15, "isotope": "17O", "quadrupole_coupling_size_MHz": 5.69, "highest_NQR_line_MHz": 1.7}, "O2": {"Vzz_1e21_V_per_m2": 10.1, "asymmetry": 0.06, "isotope": "17O", "quadrupole_coupling_size_MHz": 6.26, "highest_NQR_line_MHz": 1.88}, "O3": {"Vzz_1e21_V_per_m2": 12.4, "asymmetry": 0.41, "isotope": "17O", "quadrupole_coupling_size_MHz": 7.67, "highest_NQR_line_MHz": 2.23}}}, "ground_state": {"method": "r²SCAN", "program": "dft", "energy_above_hull_meV_per_atom": 0, "magnetic_order": "none"}, "run_times": {"this_property": ["r²SCAN single point with electric field gradients (20 atoms, 144 k-points): 8 s on 16 vCPUs (Intel Xeon)."]}}